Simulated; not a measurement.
{"formula": "MgTi2Fe8Ga", "space_group": "R3m", "property": "plasma frequency and Fermi velocity", "method": {"name": "r²SCAN", "program": "The DFT code and BoltzTraP2 26.3.1", "known_error": "In our tests on 28 metals, its plasma frequencies missed the measured ones by 13% in the median and were mostly too high, most of all in the magnets Fe and FeSn, at 1.7 and 2.6 times the measured."}, "notes": ["BoltzTraP2 interpolated the bands from 396 irreducible k-points. The sums over the Fermi surface are at 300 K, without spin–orbit coupling. The plasma frequency is Drude's, unscreened. All electrons are taken to have one mean free path λ, which isn't calculated. Correlations that make electrons heavier are left out.", "These are the figures of the magnetic order that is given, and can change much with that order.", "The remaining notes are on the crystal's structure and ground state.", "r²SCAN puts the magnetic metals Cr, Fe and Co too low in energy beside many of their compounds, so one that has been made can seem unstable, most of all where that element is among its competing phases.", "r²SCAN can give a metal moments that are too large, or that the real one lacks, and can choose the wrong order."], "values": {"plasma_frequency_eV": 3.4, "rms_fermi_velocity_1e5_m_per_s": 3.22, "resistivity_times_mean_free_path_1e-16_ohm_m2": 15.6, "lowest_plasma_frequency_eV": 3.36, "highest_plasma_frequency_eV": 3.42, "resistivity_times_mean_free_path_along_best_axis_1e-16_ohm_m2": 15.3, "resistivity_times_mean_free_path_along_worst_axis_1e-16_ohm_m2": 16.0, "spin_polarisation_of_current_percent": 52}, "structure": {"cell": {"a": 4.804, "c": 23.537}, "sites": [["Mg", "3a", 0, 0, 0], ["Ti", "3a", 0, 0, 0.1264], ["Ti", "3a", 0, 0, 0.6234], ["Fe", "3a", 0, 0, 0.3128], ["Fe", "3a", 0, 0, 0.8128], ["Fe", "9b", 0.1658, 0.8342, 0.3966], ["Fe", "9b", 0.1664, 0.8336, 0.895], ["Ga", "3a", 0, 0, 0.5]], "relaxed_in": "r²SCAN", "starting_structure": "a calculated one, made by putting other elements into a structure from the Materials Project or the Crystallography Open Database and relaxing it with the learned potential PET-OMat"}, "ground_state": {"method": "r²SCAN", "program": "dft", "energy_above_hull_meV_per_atom": 82, "magnetic_order": "ferrimagnetic"}, "notes_on_the_results": {"notes": ["The plasma frequency is 3.42 eV in the ab plane and 3.36 along c, with a root mean square of 3.40.", "The resistivity times λ is 15.3 × 10⁻¹⁶ Ω m² in the ab plane and 16.0 along c, with a harmonic mean of 15.6.", "The mean plasma frequency is 2.97 eV for the majority spin and 1.66 eV for the minority spin, which add in squares. In these sums the two spins have 0.26 and 0.30 states per eV and atom, with root-mean-square velocities of 4.14 and 2.13 × 10⁵ m/s. With one relaxation time, the current's spin polarisation is 52%, in favour of the majority spin."]}, "run_times": {"this_property": ["r²SCAN single point with band energies, 5 runs (12 atoms, 784 k-points, spin-polarised): from 34 s (bands at 58 k-points) to 80 s (bands at 396 k-points) on 16 vCPUs (AMD EPYC), summing to 5.2 min.", "BoltzTraP2, band interpolation and Boltzmann transport, 3 runs (12 atoms, 17 bands): from 6 s (58 irreducible k-points) to 8 s (396 irreducible k-points) on 4 vCPUs (AMD EPYC), summing to 22 s.", "Together these used 84 vCPU-minutes."]}}